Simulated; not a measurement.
{"series": "On surfaces of ZrF₄, a metal atom takes 2 NMe₂ in exchange for the surface's halide", "what_changes": "the face or the site", "about": "These values are gathered from the members' own records, and the series may have further members that aren't given here. A pair of members is compared in the methods that have both. The methods disagree on it if two put it in opposite orders, each by more than any stated margin, and it's otherwise too close to tell if one is within that margin. Signs are counted likewise. A percentage is null where the mean size is within the margin. Agreement between methods doesn't show that they're right.", "quantities": [{"quantity": "the energy to take up the last ligand from its acid, in eV", "methods_and_checks": ["A model of a step in thermal atomic layer etching. Materials and reagents are varied systematically, so this pair needn't be a known or workable etch. Each value is the energy of its equation's right side less the left, so a large positive one is a very unfavourable step. What isn't in square brackets is a gas. Each gas is the one written molecule, though some would condense or form dimers, as those of Al and Ga do strongly. Plane-wave PAW DFT, with no zero-point terms. Learned potentials proposed the structures, r²SCAN+rVV10 converged them, and any other method is a single point on those. RPBE has no dispersion term, so can put a state that dispersion binds, as it does a large adsorbed molecule, far too high. This sort missed our check against the temperatures at which chlorosilanes and TiCl₄ begin to etch fluoride powders, which tests only an order. Over 17 cases, the energy of an atom's whole removal from one flat face in r²SCAN+rVV10 put 28 of 38 like pairs (74%) in the measured order, where the mark was 75% and chance gives 50%. Those cases rest on seven slabs, and no other ligand or sort of surface was tested. With two or more ligands on the atom, one search alone can miss a far lower form. "], "members": [{"member": "amorphous ZrF₄", "note": "[Zr with 1 NMe₂] + HNMe₂ → [Zr with 2 NMe₂] + HF. NMe₂ is dimethylamide. By a learned potential, the surface with 2 NMe₂ on its Zr atom and 2 F fewer is metastable by about 0.6 eV. Its own record lists a doubt.", "r²SCAN+rVV10": 1.15, "HSE06-D3(BJ)": 1.05, "rev-vdW-DF2": 1.14, "RPBE": 1.96, "ωB97M-V": 1.16}, {"member": "β-ZrF₄(-111)", "note": "[Zr with 1 NMe₂] + HNMe₂ → [Zr with 2 NMe₂] + HF. NMe₂ is dimethylamide. By a learned potential, the surface with 2 NMe₂ on its Zr atom and 2 F fewer is metastable by about 0.8 eV.", "r²SCAN+rVV10": 1.28, "HSE06-D3(BJ)": 1.21, "rev-vdW-DF2": 1.24, "RPBE": 1.99, "ωB97M-V": 1.23}, {"member": "β-ZrF₄(100)", "note": "[Zr with 1 NMe₂] + HNMe₂ → [Zr with 2 NMe₂] + HF. NMe₂ is dimethylamide. By a learned potential, the surface with 2 NMe₂ on its Zr atom and 2 F fewer is metastable by about 0.3 eV.", "r²SCAN+rVV10": 1.09, "HSE06-D3(BJ)": 1.09, "rev-vdW-DF2": 1.1, "RPBE": 1.87, "ωB97M-V": 1.06}, {"member": "β-ZrF₄(100) with one added ZrF₄ unit", "note": "[Zr with 1 NMe₂] + HNMe₂ → [Zr with 2 NMe₂] + HF. It starts from a rebuilt surface, 0.06 eV below the prepared one in r²SCAN+rVV10, in which the Zr atom has 6 F as neighbours. HSE06-D3(BJ), rev-vdW-DF2 and above all RPBE put the prepared surface below the rebuilt one, which shifts their values wherever only one side is rebuilt. With 1 NMe₂, the Zr atom has moved 2.2 Å from its place in the rebuilt surface. With 2 NMe₂, the Zr atom has moved 2.1 Å from its place in the rebuilt surface. NMe₂ is dimethylamide.", "r²SCAN+rVV10": 0.69, "HSE06-D3(BJ)": 0.63, "rev-vdW-DF2": 0.66, "RPBE": 1.25, "ωB97M-V": 0.68}], "agreement": {"margin": 0.03, "all methods but RPBE": {"on_each_member's_sign": {"agree": 4, "disagree": 0}, "on_each_pair's_order": {"agree": 5, "disagree": 1}}, "all methods": {"on_each_member's_sign": {"agree": 4, "disagree": 0}, "on_each_pair's_order": {"agree": 4, "disagree": 1, "too_close_to_tell": 1}}, "HSE06-D3(BJ) against r²SCAN+rVV10": {"on_each_member's_sign": {"agree": 4, "disagree": 0}, "on_each_pair's_order": {"agree": 5, "disagree": 1}, "mean_difference": -0.0575, "mean_absolute_difference_as_percent_of_the_mean_size": 5.5, "mean_absolute_difference_in_changes_between_members_as_percent_of_their_mean_size": 16.9}, "rev-vdW-DF2 against r²SCAN+rVV10": {"on_each_member's_sign": {"agree": 4, "disagree": 0}, "on_each_pair's_order": {"agree": 6, "disagree": 0}, "mean_difference": -0.0175, "mean_absolute_difference_as_percent_of_the_mean_size": 2.1, "mean_absolute_difference_in_changes_between_members_as_percent_of_their_mean_size": 9.3}, "ωB97M-V against r²SCAN+rVV10": {"on_each_member's_sign": {"agree": 4, "disagree": 0}, "on_each_pair's_order": {"agree": 6, "disagree": 0}, "mean_difference": -0.02, "mean_absolute_difference_as_percent_of_the_mean_size": 2.4, "mean_absolute_difference_in_changes_between_members_as_percent_of_their_mean_size": 10.9}, "RPBE against r²SCAN+rVV10": {"on_each_member's_sign": {"agree": 4, "disagree": 0}, "on_each_pair's_order": {"agree": 5, "disagree": 0, "too_close_to_tell": 1}, "mean_difference": 0.715, "mean_absolute_difference_as_percent_of_the_mean_size": 67.9, "mean_absolute_difference_in_changes_between_members_as_percent_of_their_mean_size": 44.8}}}, {"quantity": "the energy for the atom to leave with its ligands, in eV", "methods_and_checks": ["A model of a step in thermal atomic layer etching. Materials and reagents are varied systematically, so this pair needn't be a known or workable etch. Each value is the energy of its equation's right side less the left, so a large positive one is a very unfavourable step. What isn't in square brackets is a gas. Each gas is the one written molecule, though some would condense or form dimers, as those of Al and Ga do strongly. Plane-wave PAW DFT, with no zero-point terms. Learned potentials proposed the structures, r²SCAN+rVV10 converged them, and any other method is a single point on those. RPBE has no dispersion term, so can put a state that dispersion binds, as it does a large adsorbed molecule, far too high. This sort missed our check against the temperatures at which chlorosilanes and TiCl₄ begin to etch fluoride powders, which tests only an order. Over 17 cases, the energy of an atom's whole removal from one flat face in r²SCAN+rVV10 put 28 of 38 like pairs (74%) in the measured order, where the mark was 75% and chance gives 50%. Those cases rest on seven slabs, and no other ligand or sort of surface was tested. With two or more ligands on the atom, one search alone can miss a far lower form. "], "members": [{"member": "amorphous ZrF₄", "note": "[Zr with 2 NMe₂] → [vacancy] + ZrF₂(NMe₂)₂. By a learned potential, the surface with 2 NMe₂ on its Zr atom and 2 F fewer is metastable by about 0.6 eV. Its own record lists a doubt.", "r²SCAN+rVV10": 3.39, "HSE06-D3(BJ)": 3.21, "rev-vdW-DF2": 2.75, "ωB97M-V": 3.41}, {"member": "β-ZrF₄(-111)", "note": "[Zr with 2 NMe₂] → [vacancy] + ZrF₂(NMe₂)₂. By a learned potential, the surface with 2 NMe₂ on its Zr atom and 2 F fewer is metastable by about 0.8 eV.", "r²SCAN+rVV10": 3.0, "HSE06-D3(BJ)": 2.67, "rev-vdW-DF2": 2.24, "RPBE": -0.06, "ωB97M-V": 3.05}, {"member": "β-ZrF₄(100)", "note": "[Zr with 2 NMe₂] → [vacancy] + ZrF₂(NMe₂)₂. By a learned potential, the surface with 2 NMe₂ on its Zr atom and 2 F fewer is metastable by about 0.3 eV.", "r²SCAN+rVV10": 4.05, "HSE06-D3(BJ)": 3.64, "rev-vdW-DF2": 3.04, "RPBE": 0.14, "ωB97M-V": 4.11}, {"member": "β-ZrF₄(100) with one added ZrF₄ unit", "note": "[Zr with 2 NMe₂] → [vacancy] + ZrF₂(NMe₂)₂. It starts from a rebuilt surface, 0.06 eV below the prepared one in r²SCAN+rVV10, in which the Zr atom has 6 F as neighbours. HSE06-D3(BJ), rev-vdW-DF2 and above all RPBE put the prepared surface below the rebuilt one, which shifts their values wherever only one side is rebuilt. With 2 NMe₂, the Zr atom has moved 2.1 Å from its place in the rebuilt surface.", "r²SCAN+rVV10": 3.18, "HSE06-D3(BJ)": 2.82, "rev-vdW-DF2": 2.44, "RPBE": 0.15, "ωB97M-V": 3.14}]}, {"quantity": "the energy of the whole removal from this site, in eV", "methods_and_checks": ["A model of a step in thermal atomic layer etching. Materials and reagents are varied systematically, so this pair needn't be a known or workable etch. Each value is the energy of its equation's right side less the left, so a large positive one is a very unfavourable step. What isn't in square brackets is a gas. Each gas is the one written molecule, though some would condense or form dimers, as those of Al and Ga do strongly. Plane-wave PAW DFT, with no zero-point terms. Learned potentials proposed the structures, r²SCAN+rVV10 converged them, and any other method is a single point on those. RPBE has no dispersion term, so can put a state that dispersion binds, as it does a large adsorbed molecule, far too high. This sort missed our check against the temperatures at which chlorosilanes and TiCl₄ begin to etch fluoride powders, which tests only an order. Over 17 cases, the energy of an atom's whole removal from one flat face in r²SCAN+rVV10 put 28 of 38 like pairs (74%) in the measured order, where the mark was 75% and chance gives 50%. Those cases rest on seven slabs, and no other ligand or sort of surface was tested. With two or more ligands on the atom, one search alone can miss a far lower form. "], "members": [{"member": "amorphous ZrF₄", "note": "[surface] + 2 HNMe₂ → [vacancy] + ZrF₂(NMe₂)₂ + 2 HF. Its own record lists a doubt.", "r²SCAN+rVV10": 5.29, "HSE06-D3(BJ)": 4.92, "rev-vdW-DF2": 4.61, "ωB97M-V": 5.32}, {"member": "β-ZrF₄(-111)", "note": "[surface] + 2 HNMe₂ → [vacancy] + ZrF₂(NMe₂)₂ + 2 HF.", "r²SCAN+rVV10": 5.06, "HSE06-D3(BJ)": 4.6, "rev-vdW-DF2": 4.25, "RPBE": 3.01, "ωB97M-V": 5.09}, {"member": "β-ZrF₄(100)", "note": "[surface] + 2 HNMe₂ → [vacancy] + ZrF₂(NMe₂)₂ + 2 HF.", "r²SCAN+rVV10": 5.77, "HSE06-D3(BJ)": 5.28, "rev-vdW-DF2": 4.79, "RPBE": 3.13, "ωB97M-V": 5.84}, {"member": "β-ZrF₄(100) with one added ZrF₄ unit", "note": "[surface] + 2 HNMe₂ → [vacancy] + ZrF₂(NMe₂)₂ + 2 HF. It starts from a rebuilt surface, 0.06 eV below the prepared one in r²SCAN+rVV10, in which the Zr atom has 6 F as neighbours. HSE06-D3(BJ), rev-vdW-DF2 and above all RPBE put the prepared surface below the rebuilt one, which shifts their values wherever only one side is rebuilt.", "r²SCAN+rVV10": 4.42, "HSE06-D3(BJ)": 3.72, "rev-vdW-DF2": 3.43, "ωB97M-V": 4.46}]}, {"quantity": "the energy to take up the last ligand from another reagent, in eV", "methods_and_checks": ["A model of a step in thermal atomic layer etching. Materials and reagents are varied systematically, so this pair needn't be a known or workable etch. Each value is the energy of its equation's right side less the left, so a large positive one is a very unfavourable step. What isn't in square brackets is a gas. Each gas is the one written molecule, though some would condense or form dimers, as those of Al and Ga do strongly. Plane-wave PAW DFT, with no zero-point terms. Learned potentials proposed the structures, r²SCAN+rVV10 converged them, and any other method is a single point on those. RPBE has no dispersion term, so can put a state that dispersion binds, as it does a large adsorbed molecule, far too high. This sort missed our check against the temperatures at which chlorosilanes and TiCl₄ begin to etch fluoride powders, which tests only an order. Over 17 cases, the energy of an atom's whole removal from one flat face in r²SCAN+rVV10 put 28 of 38 like pairs (74%) in the measured order, where the mark was 75% and chance gives 50%. Those cases rest on seven slabs, and no other ligand or sort of surface was tested. With two or more ligands on the atom, one search alone can miss a far lower form. "], "members": [{"member": "amorphous ZrF₄", "note": "[Zr with 1 NMe₂] + Ga(NMe₂)₃ → [Zr with 2 NMe₂] + GaF(NMe₂)₂. By a learned potential, the surface with 2 NMe₂ on its Zr atom and 2 F fewer is metastable by about 0.6 eV. Its own record lists a doubt.", "r²SCAN+rVV10": 0.42, "HSE06-D3(BJ)": 0.37, "rev-vdW-DF2": 0.45, "RPBE": 1.05, "ωB97M-V": 0.46}, {"member": "β-ZrF₄(-111)", "note": "[Zr with 1 NMe₂] + Ga(NMe₂)₃ → [Zr with 2 NMe₂] + GaF(NMe₂)₂. By a learned potential, the surface with 2 NMe₂ on its Zr atom and 2 F fewer is metastable by about 0.8 eV.", "r²SCAN+rVV10": 0.54, "HSE06-D3(BJ)": 0.52, "rev-vdW-DF2": 0.54, "RPBE": 1.08, "ωB97M-V": 0.53}, {"member": "β-ZrF₄(100)", "note": "[Zr with 1 NMe₂] + Ga(NMe₂)₃ → [Zr with 2 NMe₂] + GaF(NMe₂)₂. By a learned potential, the surface with 2 NMe₂ on its Zr atom and 2 F fewer is metastable by about 0.3 eV.", "r²SCAN+rVV10": 0.35, "HSE06-D3(BJ)": 0.4, "rev-vdW-DF2": 0.41, "RPBE": 0.96, "ωB97M-V": 0.36}, {"member": "β-ZrF₄(100) with one added ZrF₄ unit", "note": "[Zr with 1 NMe₂] + Ga(NMe₂)₃ → [Zr with 2 NMe₂] + GaF(NMe₂)₂. It starts from a rebuilt surface, 0.06 eV below the prepared one in r²SCAN+rVV10, in which the Zr atom has 6 F as neighbours. HSE06-D3(BJ), rev-vdW-DF2 and above all RPBE put the prepared surface below the rebuilt one, which shifts their values wherever only one side is rebuilt. With 1 NMe₂, the Zr atom has moved 2.2 Å from its place in the rebuilt surface. With 2 NMe₂, the Zr atom has moved 2.1 Å from its place in the rebuilt surface.", "r²SCAN+rVV10": -0.05, "HSE06-D3(BJ)": -0.05, "rev-vdW-DF2": -0.03, "RPBE": 0.34, "ωB97M-V": -0.02}], "agreement": {"margin": 0.03, "all methods but RPBE": {"on_each_member's_sign": {"agree": 3, "disagree": 0, "too_close_to_tell": 1}, "on_each_pair's_order": {"agree": 5, "disagree": 0, "too_close_to_tell": 1}}, "all methods": {"on_each_member's_sign": {"agree": 3, "disagree": 1}, "on_each_pair's_order": {"agree": 4, "disagree": 0, "too_close_to_tell": 2}}, "HSE06-D3(BJ) against r²SCAN+rVV10": {"on_each_member's_sign": {"agree": 4, "disagree": 0}, "on_each_pair's_order": {"agree": 5, "disagree": 0, "too_close_to_tell": 1}, "mean_difference": -0.005, "mean_absolute_difference_as_percent_of_the_mean_size": 8.8, "mean_absolute_difference_in_changes_between_members_as_percent_of_their_mean_size": 17.4}, "rev-vdW-DF2 against r²SCAN+rVV10": {"on_each_member's_sign": {"agree": 3, "disagree": 0, "too_close_to_tell": 1}, "on_each_pair's_order": {"agree": 6, "disagree": 0}, "mean_difference": 0.0275, "mean_absolute_difference_as_percent_of_the_mean_size": 8.1, "mean_absolute_difference_in_changes_between_members_as_percent_of_their_mean_size": 10.3}, "ωB97M-V against r²SCAN+rVV10": {"on_each_member's_sign": {"agree": 3, "disagree": 0, "too_close_to_tell": 1}, "on_each_pair's_order": {"agree": 6, "disagree": 0}, "mean_difference": 0.0175, "mean_absolute_difference_as_percent_of_the_mean_size": 6.6, "mean_absolute_difference_in_changes_between_members_as_percent_of_their_mean_size": 9.2}, "RPBE against r²SCAN+rVV10": {"on_each_member's_sign": {"agree": 3, "disagree": 1}, "on_each_pair's_order": {"agree": 5, "disagree": 0, "too_close_to_tell": 1}, "mean_difference": 0.542, "mean_absolute_difference_as_percent_of_the_mean_size": 159.6, "mean_absolute_difference_in_changes_between_members_as_percent_of_their_mean_size": 42.9}}}, {"quantity": "the energy of the whole removal from this site by that reagent, in eV", "methods_and_checks": ["A model of a step in thermal atomic layer etching. Materials and reagents are varied systematically, so this pair needn't be a known or workable etch. Each value is the energy of its equation's right side less the left, so a large positive one is a very unfavourable step. What isn't in square brackets is a gas. Each gas is the one written molecule, though some would condense or form dimers, as those of Al and Ga do strongly. Plane-wave PAW DFT, with no zero-point terms. Learned potentials proposed the structures, r²SCAN+rVV10 converged them, and any other method is a single point on those. RPBE has no dispersion term, so can put a state that dispersion binds, as it does a large adsorbed molecule, far too high. This sort missed our check against the temperatures at which chlorosilanes and TiCl₄ begin to etch fluoride powders, which tests only an order. Over 17 cases, the energy of an atom's whole removal from one flat face in r²SCAN+rVV10 put 28 of 38 like pairs (74%) in the measured order, where the mark was 75% and chance gives 50%. Those cases rest on seven slabs, and no other ligand or sort of surface was tested. With two or more ligands on the atom, one search alone can miss a far lower form. "], "members": [{"member": "amorphous ZrF₄", "note": "[surface] + 2 Ga(NMe₂)₃ → [vacancy] + ZrF₂(NMe₂)₂ + 2 GaF(NMe₂)₂. Its own record lists a doubt.", "HSE06-D3(BJ)": 3.55, "rev-vdW-DF2": 3.23, "RPBE": 2.0, "ωB97M-V": 3.92}, {"member": "β-ZrF₄(-111)", "note": "[surface] + 2 Ga(NMe₂)₃ → [vacancy] + ZrF₂(NMe₂)₂ + 2 GaF(NMe₂)₂.", "r²SCAN+rVV10": 3.59, "HSE06-D3(BJ)": 3.24, "rev-vdW-DF2": 2.86, "RPBE": 1.18, "ωB97M-V": 3.69}, {"member": "β-ZrF₄(100)", "note": "[surface] + 2 Ga(NMe₂)₃ → [vacancy] + ZrF₂(NMe₂)₂ + 2 GaF(NMe₂)₂.", "r²SCAN+rVV10": 4.3, "HSE06-D3(BJ)": 3.92, "rev-vdW-DF2": 3.4, "RPBE": 1.31, "ωB97M-V": 4.44}, {"member": "β-ZrF₄(100) with one added ZrF₄ unit", "note": "[surface] + 2 Ga(NMe₂)₃ → [vacancy] + ZrF₂(NMe₂)₂ + 2 GaF(NMe₂)₂. It starts from a rebuilt surface, 0.06 eV below the prepared one in r²SCAN+rVV10, in which the Zr atom has 6 F as neighbours. HSE06-D3(BJ), rev-vdW-DF2 and above all RPBE put the prepared surface below the rebuilt one, which shifts their values wherever only one side is rebuilt.", "r²SCAN+rVV10": 2.94, "HSE06-D3(BJ)": 2.36, "rev-vdW-DF2": 2.05, "ωB97M-V": 3.07}]}]}